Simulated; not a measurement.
{"material": "amorphous SiO₂/largely crystalline HfO₂ with an oxide layer of 50% Sr and 50% Ti", "family": "dipole layers between amorphous silica and largely crystalline hafnia", "design": {"dopant": "Sr", "codopant": "Ti", "share": 50}, "added_cations_1e14_per_cm2": {"Sr": 3.63, "Ti": 3.63}, "method": "Learned potentials made this structure. NEP89 quenched the two films, and PET-MAD relaxed them, and then, with every mass set to 25 u, melted the middle of the stack at 5000 K, held it at 3200 K for 4.5 ps, cooled it to 1400 K in 9 ps and then to 100 K, and relaxed it. r²SCAN at 500 eV (PAW, Γ point, dipole correction) then relaxed it for up to 12 steps, towards 0.12 eV/Å. Atoms tagged 0 stayed where the potentials put them, and those tagged 2 moved as one body. The undoped stacks' and crystalline oxides' values were calculated beforehand in the DFT code, with the same PAW files. A threshold shift is the vacuum step of a blank, which is the same stack with a layer of HfO₂, less this stack's.", "check_against_measurements": "This method missed its check: for six elements, differences between mean shifts were 0.32 V off, where 0.25 was allowed and predicting no change gives 0.44. That supports a large change's direction, and not its size. The other quantities are unchecked. Measured with Sr alone, in other stacks: the most negative of five caps of unknown dose (Kirsch et al., Applied Physics Letters, 2008), whose shifts were 0.25 to 0.6 V in size (Sivasubramani et al., VLSI Symposium 2007). Measured with Ti alone, in other stacks: about +0.25 V for 1 nm of its oxide (Maeng et al., Applied Physics Letters 96, 082905, 2010).", "limits": "There is no silicon channel, gate metal or fixed charge, and the layer was put at the interface by hand. The potentials have no explicit long-range electrostatics. PET-MAD's energies favour large dipoles more than r²SCAN's do, so it probably exaggerates differences between layers. The slab's free faces can set its gap. The melt's height is fixed by an assumed volume for each oxide, which the added thickness mostly repeats.", "note": "This is one small glass. Its step scatters from glass to glass by 0.6 to 1.2 V, depending on the layer, so only the mean of many is a prediction. A state's shares are as the DFT code divides it among the atoms, and another division would give other shares.", "zero_of_the_shifts": "The blank only adds HfO₂ to HfO₂, which should shift nothing, yet its vacuum step lies 0.26 ± 0.05 V from that of the stack with no layer, for an unknown cause. So the zero of these shifts is unsure by about that much, and those from the blank were mostly more negative than the measured ones.", "threshold_shift_of_all_cells_V": {"mean": -0.597, "standard_error": 0.075, "cells": 128, "mean_from_the_stack_with_no_layer": -0.332}, "r2SCAN": {"vacuum_step_hafnia_less_silica_eV": -0.413, "slab_gap_eV": 3.192, "highest_filled_state_shares": {"Si": 0.0, "O": 0.95, "Hf": 0.05, "Sr": 0.0, "Ti": 0.0}, "lowest_empty_state_shares": {"Si": 0.0, "O": 0.19, "Hf": 0.02, "Sr": 0.0, "Ti": 0.78}, "threshold_shift_V": -0.853, "largest_force_left_eV_per_angstrom": 0.091, "dopants": {"Sr": {"effective_coordination_number": 6.24, "oxygen_bond_angstrom": 2.554, "share_of_its_oxygens_on_Si": 0.35, "share_of_its_oxygens_on_Hf": 0.65}, "Ti": {"effective_coordination_number": 4.26, "oxygen_bond_angstrom": 1.856, "share_of_its_oxygens_on_Si": 0.44, "share_of_its_oxygens_on_Hf": 0.38}}, "Si_O_Si_bridges": 42, "oxygens_on_one_Si": 12, "O_O_bonds": 0}, "structure_from_the_learned_potentials": {"cell_angstrom": [10.5, 10.5, 29.0], "elements": "Si O Si O O O O O O Si O O Si O O O Si O O O Si O O O Si O O O O O Si O Si Si Si Si Si Si O O O O O Si Si O O O Si O O Si O Si Si O O Si O Si O O O O Si O O O O O Si O O O O Hf O O O O Hf O O Hf O Hf Hf O O O O O Hf O Hf O Hf O Hf Hf Hf O Hf O Hf O Hf O Hf O O Hf O O Hf O Hf O O O O O O Hf Hf Hf Hf O O O O Hf O O O O O O O O O Hf O O O O O Sr O O O O O Ti O Ti Sr O Sr O Ti Sr O Ti", "tags": "11010110011110111000000011111010111100011100100100101001100110111001000112222112122212121111211211121212221122211211221112111221122222221111221211111111111111111111", "positions_angstrom": [[2.423, 1.828, 13.41], [7.877, 1.807, 10.252], [9.562, 9.841, 6.481], [4.322, 0.092, 16.783], [8.583, 8.67, 5.873], [7.431, 9.536, 16.28], [5.7, 0.03, 14.217], [3.155, 3.699, 8.036], [9.185, 4.072, 5.776], [3.902, 6.819, 10.805], [1.501, 8.303, 9.795], [10.478, 7.876, 11.888], [7.835, 7.789, 9.63], [2.905, 9.26, 7.769], [5.343, 6.204, 11.218], [1.52, 1.451, 12.093], [2.827, 9.13, 9.372], [1.441, 1.63, 7.472], [7.373, 2.01, 5.956], [2.531, 6.176, 7.486], [7.741, 3.559, 6.407], [5.068, 5.57, 7.766], [2.299, 7.861, 5.546], [6.284, 1.317, 8.227], [5.509, 1.253, 13.137], [1.329, 2.46, 9.739], [9.39, 8.252, 9.597], [5.046, 8.014, 15.822], [7.09, 8.775, 10.662], [8.574, 0.166, 7.498], [7.733, 5.392, 13.63], [7.752, 3.458, 8.063], [6.573, 5.24, 10.759], [6.958, 2.586, 9.166], [1.522, 9.833, 15.055], [0.122, 8.735, 10.505], [7.122, 0.737, 6.971], [2.515, 6.272, 5.869], [0.587, 4.054, 7.492], [6.19, 3.824, 9.996], [2.158, 9.118, 16.332], [3.316, 5.63, 9.862], [2.121, 0.061, 5.568], [1.067, 1.28, 5.903], [2.342, 7.3, 13.577], [4.037, 5.784, 5.392], [10.129, 0.573, 5.569], [4.041, 8.214, 9.962], [3.575, 5.255, 8.32], [0.416, 9.106, 6.993], [6.612, 2.427, 13.342], [7.108, 8.424, 6.572], [2.999, 7.098, 12.109], [5.492, 5.781, 6.206], [1.964, 9.177, 6.443], [8.411, 4.119, 14.328], [7.6, 6.207, 9.954], [1.657, 3.068, 8.208], [7.347, 8.009, 8.132], [1.458, 1.002, 10.534], [10.108, 5.048, 11.864], [6.373, 9.893, 6.413], [7.285, 4.838, 12.157], [9.252, 9.485, 17.938], [10.207, 6.414, 12.61], [0.985, 2.749, 5.194], [1.237, 5.369, 5.32], [0.195, 10.405, 10.541], [6.233, 7.219, 5.94], [6.572, 4.59, 5.88], [0.334, 4.105, 5.891], [1.91, 8.84, 13.793], [3.233, 6.51, 14.663], [2.368, 8.221, 21.986], [0.606, 3.288, 23.801], [4.117, 7.108, 22.272], [5.863, 5.701, 21.786], [5.712, 0.568, 11.663], [6.383, 1.344, 17.961], [7.622, 0.481, 23.738], [5.975, 0.291, 19.66], [4.113, 3.292, 23.799], [0.612, 0.479, 23.743], [4.111, 1.857, 22.274], [2.031, 0.808, 14.61], [0.617, 7.105, 22.279], [5.159, 6.092, 16.029], [7.609, 3.291, 23.796], [6.139, 6.549, 17.78], [5.459, 2.168, 15.62], [0.518, 9.638, 19.872], [9.543, 3.99, 18.594], [9.36, 4.44, 23.374], [7.641, 1.668, 20.129], [5.806, 5.728, 19.652], [2.356, 0.444, 21.789], [9.43, 0.244, 19.687], [0.642, 6.466, 19.94], [7.771, 2.926, 18.408], [2.359, 4.44, 23.374], [2.196, 0.334, 19.689], [5.861, 2.972, 21.979], [9.223, 5.69, 19.606], [4.11, 5.732, 23.74], [0.607, 1.854, 22.272], [4.124, 8.54, 23.801], [7.546, 8.238, 18.337], [1.891, 3.952, 19.156], [5.862, 4.442, 23.368], [7.617, 8.54, 23.798], [5.868, 8.224, 21.977], [3.888, 8.659, 17.41], [1.062, 3.889, 16.485], [9.36, 5.7, 21.793], [2.661, 5.72, 19.505], [2.983, 6.729, 17.735], [9.37, 9.693, 23.37], [9.371, 8.222, 21.985], [4.392, 4.521, 19.135], [1.954, 1.306, 17.952], [7.698, 9.61, 19.864], [0.622, 8.537, 23.806], [3.984, 1.789, 13.092], [2.163, 4.715, 15.151], [0.684, 2.841, 18.17], [7.613, 1.856, 22.268], [5.87, 9.69, 23.369], [7.579, 6.986, 20.106], [4.147, 1.243, 20.015], [5.865, 0.448, 21.786], [7.608, 5.733, 23.746], [7.617, 7.108, 22.273], [4.114, 0.481, 23.742], [2.358, 2.968, 21.989], [9.366, 0.447, 21.782], [2.354, 5.696, 21.79], [9.041, 6.856, 18.026], [3.914, 4.473, 15.99], [4.202, 6.886, 20.232], [9.364, 1.48, 17.889], [0.611, 5.729, 23.751], [2.369, 9.69, 23.374], [7.367, 4.418, 19.678], [9.36, 2.975, 21.98], [0.471, 1.717, 20.123], [10.397, 9.985, 15.388], [5.633, 9.112, 18.55], [4.033, 2.627, 17.658], [8.28, 0.024, 12.485], [8.052, 1.459, 15.598], [2.738, 0.132, 10.019], [2.018, 3.339, 13.788], [7.006, 3.866, 16.798], [9.015, 0.069, 16.457], [0.962, 6.356, 13.752], [7.117, 2.922, 15.186], [0.709, 8.054, 18.018], [8.766, 6.672, 13.451], [7.042, 8.601, 13.935], [2.921, 9.17, 19.048], [5.877, 0.458, 16.107], [9.142, 2.845, 12.233], [6.49, 5.981, 14.492], [7.352, 0.1, 11.077]]}, "structure_after_r2SCAN": {"cell_angstrom": [10.5, 10.5, 29.0], "elements": "Si O Si O O O O O O Si O O Si O O O Si O O O Si O O O Si O O O O O Si O Si Si Si Si Si Si O O O O O Si Si O O O Si O O Si O Si Si O O Si O Si O O O O Si O O O O O Si O O O O Hf O O O O Hf O O Hf O Hf Hf O O O O O Hf O Hf O Hf O Hf Hf Hf O Hf O Hf O Hf O Hf O O Hf O O Hf O Hf O O O O O O Hf Hf Hf Hf O O O O Hf O O O O O O O O O Hf O O O O O Sr O O O O O Ti O Ti Sr O Sr O Ti Sr O Ti", "tags": "11010110011110111000000011111010111100011100100100101001100110111001000112222112122212121111211211121212221122211211221112111221122222221111221211111111111111111111", "positions_angstrom": [[2.628, 1.859, 13.26], [8.017, 1.811, 10.177], [9.562, 9.841, 6.481], [4.568, 0.276, 16.725], [8.583, 8.67, 5.873], [7.682, 9.666, 16.211], [5.904, 0.126, 14.156], [3.155, 3.699, 8.036], [9.185, 4.072, 5.776], [4.02, 6.849, 10.746], [1.642, 8.265, 9.807], [10.513, 7.924, 11.808], [7.997, 7.73, 9.57], [2.905, 9.26, 7.769], [5.461, 6.236, 11.116], [1.619, 1.399, 12.044], [2.928, 9.135, 9.365], [1.441, 1.63, 7.472], [7.373, 2.01, 5.956], [2.531, 6.176, 7.486], [7.741, 3.559, 6.407], [5.068, 5.57, 7.766], [2.299, 7.861, 5.546], [6.284, 1.317, 8.227], [5.714, 1.283, 13.013], [1.35, 2.45, 9.727], [9.569, 8.129, 9.406], [5.271, 8.164, 15.688], [7.433, 8.72, 10.706], [8.574, 0.166, 7.498], [7.833, 5.481, 13.597], [7.752, 3.458, 8.063], [6.681, 5.243, 10.712], [6.998, 2.565, 9.173], [1.75, 9.944, 14.958], [0.212, 8.695, 10.396], [7.122, 0.737, 6.971], [2.515, 6.272, 5.869], [0.587, 4.054, 7.492], [6.256, 3.795, 10.027], [2.429, 9.233, 16.212], [3.358, 5.657, 9.857], [2.121, 0.061, 5.568], [1.067, 1.28, 5.903], [2.468, 7.386, 13.51], [4.037, 5.784, 5.392], [10.129, 0.573, 5.569], [4.179, 8.238, 9.891], [3.575, 5.255, 8.32], [0.416, 9.106, 6.993], [6.772, 2.495, 13.229], [7.108, 8.424, 6.572], [3.165, 7.173, 12.064], [5.492, 5.781, 6.206], [1.964, 9.177, 6.443], [8.565, 4.214, 14.249], [7.721, 6.146, 9.849], [1.657, 3.068, 8.208], [7.347, 8.009, 8.132], [1.515, 0.976, 10.486], [10.207, 5.104, 11.794], [6.373, 9.893, 6.413], [7.39, 4.926, 12.124], [9.546, 9.653, 17.827], [10.303, 6.466, 12.547], [0.985, 2.749, 5.194], [1.237, 5.369, 5.32], [0.262, 10.369, 10.413], [6.233, 7.219, 5.94], [6.572, 4.59, 5.88], [0.334, 4.105, 5.891], [2.041, 8.93, 13.689], [3.344, 6.626, 14.623], [2.685, 8.415, 21.86], [0.922, 3.482, 23.676], [4.434, 7.302, 22.147], [6.18, 5.895, 21.661], [5.965, 0.515, 11.586], [6.689, 1.49, 17.849], [7.938, 0.675, 23.612], [6.287, 0.466, 19.55], [4.43, 3.486, 23.674], [0.928, 0.673, 23.618], [4.428, 2.051, 22.149], [2.295, 0.905, 14.526], [0.934, 7.299, 22.154], [5.21, 6.239, 16.053], [7.926, 3.485, 23.671], [6.415, 6.734, 17.667], [5.644, 2.284, 15.525], [0.799, 9.816, 19.779], [9.855, 4.147, 18.49], [9.676, 4.634, 23.249], [7.949, 1.854, 20.007], [6.127, 5.914, 19.545], [2.672, 0.638, 21.664], [9.725, 0.43, 19.571], [0.98, 6.605, 19.767], [8.075, 3.103, 18.302], [2.676, 4.634, 23.249], [2.487, 0.496, 19.569], [6.178, 3.166, 21.854], [9.529, 5.855, 19.476], [4.426, 5.926, 23.615], [0.924, 2.048, 22.147], [4.44, 8.734, 23.675], [7.836, 8.408, 18.219], [2.251, 4.142, 18.829], [6.179, 4.636, 23.243], [7.934, 8.734, 23.673], [6.184, 8.418, 21.852], [4.186, 8.86, 17.316], [1.188, 3.951, 16.238], [9.677, 5.894, 21.668], [2.996, 5.879, 19.368], [3.485, 6.825, 17.539], [9.687, 9.887, 23.244], [9.688, 8.416, 21.86], [4.725, 4.671, 19.078], [2.23, 1.437, 17.821], [8.0, 9.788, 19.744], [0.939, 8.731, 23.681], [4.17, 1.758, 12.863], [2.359, 4.755, 14.961], [0.967, 2.983, 17.987], [7.929, 2.05, 22.143], [6.187, 9.884, 23.244], [7.891, 7.173, 19.985], [4.442, 1.39, 19.878], [6.181, 0.642, 21.661], [7.925, 5.927, 23.621], [7.934, 7.302, 22.148], [4.431, 0.675, 23.617], [2.675, 3.162, 21.864], [9.682, 0.641, 21.657], [2.67, 5.89, 21.665], [9.333, 7.019, 17.902], [4.07, 4.53, 15.862], [4.514, 7.07, 20.098], [9.643, 1.646, 17.745], [0.928, 5.923, 23.626], [2.685, 9.884, 23.249], [7.692, 4.608, 19.556], [9.676, 3.169, 21.855], [0.787, 1.908, 19.982], [10.637, 10.133, 15.283], [5.919, 9.29, 18.449], [4.323, 2.785, 17.597], [8.52, 0.162, 12.458], [8.254, 1.59, 15.482], [2.824, 0.138, 9.992], [2.282, 3.395, 13.575], [7.213, 3.977, 16.717], [9.26, 0.224, 16.35], [1.102, 6.423, 13.632], [7.277, 3.039, 15.102], [0.993, 8.248, 17.921], [8.887, 6.741, 13.421], [7.13, 8.613, 13.95], [3.144, 9.289, 18.925], [6.124, 0.595, 16.028], [9.245, 2.9, 12.204], [6.585, 6.026, 14.472], [7.627, 0.091, 11.037]]}, "run_times": ["melt and quench of 2 cells with the learned potential PET-MAD, 64 runs (164 atoms): 2,207 to 5,026 s each on 4 vCPUs (AMD EPYC, Intel Xeon).", "r²SCAN relaxation, 128 runs (164 atoms): 118 to 1,129 s each on 16 vCPUs (AMD EPYC, Intel Xeon).", "HSE06 single point, 4 runs (164 atoms): 443 to 894 s each on 16 vCPUs (AMD EPYC, Intel Xeon)."]}